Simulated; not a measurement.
{"formula": "ZrSe3", "space_group": "P2_1/m", "property": "vacancy", "of": {"defect": "Se vacancy", "site": ["Se", "2e", 0.0446, 0.25, 0.8267], "charge": 0}, "method": {"name": "r²SCAN+rVV10 supercell, relaxed in a fixed cell", "program": "dft", "known_error": "In 25 pure metals the vacancy's energy was 0.3 eV from the measured one on average and up to 1.1 eV off, and five vacancies other than O's in compounds with a gap were 0.2 to 1.1 eV too low; no alloy or metallic compound was checked, and of magnetic compounds only two oxides, whose O vacancies were 0.3 and 0.9 eV too high."}, "notes": ["It is in a supercell of 64 atoms that repeats every 12.1 Å.", "In the compound the chemical potential of Se is at most its element's, and wherever it is lower, the vacancy costs less by as much.", "Only the neutral defect was calculated, though in a crystal with a gap a charged one may cost less.", "An element's sites are numbered in the order in which the structure lists them."], "caution": "The crystal's structure or ground state is in some doubt; see the notes after the results.", "values": {"formation_energy_with_its_atom_put_in_its_element_eV": 0.64, "the_same_with_no_atom_moved_eV": 1.31, "element_as": "trigonal Se (space group P3_121)", "change_of_net_moment_muB": 0.0}, "structure": {"cell": {"a": 5.438, "b": 3.762, "c": 9.494, "beta": 97.56}, "sites": [["Zr", "2e", 0.2144, 0.25, 0.3435], ["Se", "2e", 0.0446, 0.25, 0.8267], ["Se", "2e", 0.6141, 0.25, 0.8326], ["Se", "2e", 0.737, 0.25, 0.4456]], "relaxed_in": "r²SCAN+rVV10", "starting_structure": "a measured one from the Crystallography Open Database"}, "ground_state": {"method": "r²SCAN+rVV10", "program": "dft", "energy_above_hull_meV_per_atom": 0, "magnetic_order": "none"}, "notes_on_the_results": {"notes": ["Of the sites that DFT relaxed, the cheapest is Se1.", "Relaxing moves the nearest atoms: 1 Se by 1.16 Å inwards; 2 Zr by 0.07 Å outwards on average.", "The crystal's gap in r²SCAN+rVV10 is 0.61 eV, and the vacancy leaves no level deep in it, and no free electrons or holes.", "A learned potential (PET-OMat) gave DFT its first guesses, and found no other low minimum by pushing the atoms around this vacancy. From the undistorted crystal, DFT reached the same energy. Also relaxed: Se2, at the same energy (its largest move is Se's 1.18 Å). A further site was relaxed only with that potential, which puts Se3 higher, though it can misrank them.", "The remaining notes are on the crystal's structure and ground state.", "At its size, the gap in r²SCAN+rVV10 is typically 20 to 40% too narrow, by our tests, and can be under half the real one."]}, "run_times": {"this_property": ["The learned potential PET-OMat, relaxations of a supercell with a vacancy (63 atoms, 3 defect positions): 36 s on 16 vCPUs (Intel Xeon).", "r²SCAN+rVV10 relaxation in a fixed cell, 5 runs (2×2×2 k-mesh): from 48 s (64 atoms, 5 steps) to 1.8 min (63 atoms, 11 steps) on 16 vCPUs (AMD EPYC), summing to 6.5 min.", "r²SCAN+rVV10 single point, 12 runs (63 atoms): from 31 s (2×2×2 k-mesh) to 99 s (3×3×3 k-mesh) on 16 vCPUs (AMD EPYC), summing to 13 min.", "r²SCAN+rVV10 single point, 2 runs (8 atoms): 8 s (64 k-points) and 16 s (216 k-points) on 4 vCPUs (AMD EPYC).", "Together these used 5.3 vCPU-hours.", "Its runs, timed or not, include those on the perfect crystal, but not any shared ones behind its element's energy."]}}